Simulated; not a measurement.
{"formula": "Rb2Au2Se3", "space_group": "C2/c", "property": "relaxed structure and formation energy", "method": {"name": "r²SCAN+rVV10", "program": "our DFT code"}, "notes": ["The values with spin–orbit coupling rest on a further run, with no atom moved. All the others leave it out. In our tests on six compounds, our DFT code and VASP differed by 0.01 eV per atom on average in the coupling's effect on the formation energy.", "The hull is built from a list of measured and predicted phases of these elements, in the same method. Most of those were relaxed by a learned potential and then loosely by DFT, which in a few left the potential's cell as it was.", "In our tests the cohesive energies of 22 transition metals missed by 0.4 eV per atom on average, and a compound carries its elements' errors in proportion.", "A label such as Se1 counts that element's sites, in the structure's order.", "The formation energy is relative to bcc Rb, fcc Au and trigonal Se.", "Our list of phases has no other structure of this formula, so none was compared.", "The gap in r²SCAN+rVV10 is typically 20 to 30% too narrow, by our tests."], "structure": {"cell": {"a": 9.517, "b": 12.894, "c": 6.999, "beta": 90.76}, "sites": [["Rb", "8f", 0.2363, 0.1099, 0.1365], ["Au", "8f", 0.0687, 0.2923, 0.459], ["Se", "4e", 0, 0.4332, 0.25], ["Se", "8f", 0.1149, 0.1477, 0.6721]], "relaxed_in": "r²SCAN+rVV10", "before_relaxation": {"source": "a calculated one, made by putting other elements into a structure from the Materials Project or the Crystallography Open Database and relaxing it with the learned potential PET-OMat", "space_group": "C2/c", "cell": {"a": 9.833, "b": 13.296, "c": 7.323, "beta": 91.32}, "sites": [["Rb", "8f", 0.2476, 0.1062, 0.1361], ["Au", "8f", 0.0712, 0.2822, 0.4596], ["Se", "4e", 0, 0.4157, 0.25], ["Se", "8f", 0.115, 0.1494, 0.6844]]}}, "values": {"formation_energy_eV_per_atom": -0.711, "energy_above_hull_meV_per_atom": 33, "cohesive_energy_eV_per_atom": 3.2, "band_gap_eV": 1.64, "gap_is_direct": false, "least_direct_gap_eV": 1.66, "density_g_per_cm3": 6.2, "volume_Å3_per_atom": 30.67, "magnetic_order": "none", "formation_energy_with_spin_orbit_eV_per_atom": -0.701, "band_gap_with_spin_orbit_eV": 1.6, "least_direct_gap_with_spin_orbit_eV": 1.63, "dimensions_of_bonding": 3, "is_polar": false, "nearest_neighbours_Å": {"Au–Se": 2.42, "Rb–Se": 3.47}, "neighbours": {"Rb": "7 Se at 3.47 to 3.99 Å and 4 Au (1 at 3.59, 2 at 3.64 and 1 at 3.79 Å) [3 more Se at 4.77 to 4.91 Å]", "Au": "3 Se (2 at 2.42 and 1 at 3.25 Å, the nearest two 175° apart) and 1 Au at 3.19 Å [AuSe₃, flat, with angles of 84, 101 and 175°; 1 more Se at 3.65 Å]", "Se1": "2 Au at 2.42 Å (83° apart) and 4 Rb (2 at 3.47 and 2 at 3.76 Å)", "Se2": "2 Au at 2.42 and 3.25 Å, 1 Se at 2.46 Å and 5 Rb at 3.47 to 3.99 Å"}, "lowest_mixture_of_other_formulas": [{"formula": "RbAuSe2", "space_group": "P4/mbm", "share_of_atoms": 0.571, "formation_energy_eV_per_atom": -0.691, "structure_is_by_analogy": true}, {"formula": "RbAuSe", "space_group": "Cmcm", "share_of_atoms": 0.429, "formation_energy_eV_per_atom": -0.816, "structure_is_from": "the Materials Project"}], "energy_above_that_mixture_meV_per_atom": 33}, "notes_on_the_results": {"notes": ["DFT reaches this structure both by itself and after a learned potential has taken the relaxation's first steps. No distortion of lower symmetry was looked for, except any that an order of spins or orbitals brings, so the crystal may be unstable against one.", "Through its 3 Se, Au shares an edge with 1 Au, and a corner with 1 Au (Au–Se–Au 83°). That count leaves out Rb.", "The relaxed crystal is itself among the listed phases, one built by analogy with a form of Cs₂Au₂Se₃.", "No moments survive from a start with parallel spins.", "The band gap is indirect, from a point near k = (0.52, 0, −0.32) to a point near k = (0.5, 0.06, −0.5). At their nearest, the two edges' k-points lie 0.16 Å⁻¹ apart. The least direct gap lies at a point near k = (0.5, 0.01, −0.48). Here k is in the reciprocal axes of the conventional cell."], "on_the_method": {"known_error": "On compounds with a large volume per atom in our tests, it missed measured formation enthalpies by 0.06 eV per atom and volumes by 1.7% on average. Its competing phases and elements may have used any of our builds. Put on one zero, their energies agreed within 0.13 meV per atom in nine of ten, but about one magnetic run in fifty ended in another state."}}, "run_times": {"relaxation_and_ground_state": ["The learned potential PET-MAD, first guess at the structure, which DFT may not use (14 atoms): 10 s on 4 vCPUs (AMD EPYC).", "Our DFT code, r²SCAN+rVV10 single point, 3 runs (14 atoms): from 11 s (16 k-points) to 35 s (24 k-points, spin-polarised) on 4 vCPUs (Intel Xeon), summing to 77 s.", "Our DFT code, r²SCAN+rVV10 single point (14 atoms, 90 k-points): 18 s on 16 vCPUs (Intel Xeon).", "Our DFT code, r²SCAN+rVV10 relaxation, 2 runs (14 atoms): 14 s (24 k-points, 6 steps) and 19 s (16 k-points, 7 steps) on 16 vCPUs (Intel Xeon).", "Our DFT code, r²SCAN+rVV10 single point with band energies, 3 runs (14 atoms, 24 k-points): from 11 s (bands at 37 k-points) to 16 s (bands at 38 k-points) on 16 vCPUs (Intel Xeon), summing to 40 s.", "Our DFT code, r²SCAN+rVV10+SOC single point with band energies (14 atoms, 16 k-points, bands at 13 k-points): 32 s on 16 vCPUs (Intel Xeon).", "Together these used 39 vCPU-minutes."]}}